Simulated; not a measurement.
{"formula": "C8H9FN6O", "space_group": "P-1", "property": "refractive index and optical absorption", "method": {"name": "r²SCAN+rVV10 by independent particles, moved to HSE06's gap, without excitons, local fields, phonons or spin–orbit coupling", "program": "dft", "known_error": "In our tests on three crystals of molecules or rare-gas atoms the refractive index was 6 to 9% too high, partly because their relaxed cells are denser than the measured ones."}, "notes": ["Local fields, which are strong in a molecule or a molecular ion, would lower the index most along its bonds, and can halve the birefringence, though they hardly changed a carbonate's.", "The onsets rest on HSE06's gap, which is too narrow in such crystals, and leave out excitons, which lower a real edge and so take back much of that error, or reverse it. In our two tests, that gap lay 0.3 and 0.4 eV above the measured edge of absorption.", "Coordinates of k are in the reciprocal axes of the conventional cell.", "The remaining notes are on the crystal's structure and ground state.", "In a crystal of molecules, the gap in r²SCAN+rVV10 was typically 35 to 45% narrower than by G₀W₀ in our tests."], "caution": "The crystal's structure or ground state is in some doubt; see the notes after the results.", "structure": {"cell": {"a": 6.359, "b": 7.028, "c": 11.344, "alpha": 112.03, "beta": 103.77, "gamma": 94.97}, "sites": [["C", "2i", 0.0392, 0.2837, 0.1968], ["C", "2i", 0.0357, 0.7905, 0.3062], ["C", "2i", 0.0996, 0.3115, 0.3252], ["C", "2i", 0.182, 0.8101, 0.8835], ["C", "2i", 0.2569, 0.28, 0.8749], ["C", "2i", 0.3075, 0.3339, 0.6908], ["C", "2i", 0.2757, 0.8131, 0.6967], ["C", "2i", 0.4017, 0.3399, 0.8155], ["H", "2i", 0.0096, 0.7292, 0.5253], ["H", "2i", 0.1282, 0.8322, 0.0599], ["H", "2i", 0.269, 0.3679, 0.3879], ["H", "2i", 0.318, 0.2803, 0.9726], ["H", "2i", 0.3062, 0.8686, 0.465], ["H", "2i", 0.3504, 0.9354, 0.337], ["H", "2i", 0.4078, 0.3811, 0.6373], ["H", "2i", 0.3903, 0.9555, 0.0715], ["H", "2i", 0.4226, 0.6145, 0.137], ["O", "2i", 0.4122, 0.8459, 0.6398], ["N", "2i", 0.0395, 0.2179, 0.8178], ["N", "2i", 0.0924, 0.2691, 0.6292], ["N", "2i", 0.0566, 0.7365, 0.6225], ["N", "2i", 0.2394, 0.8603, 0.0136], ["N", "2i", 0.2515, 0.8604, 0.3709], ["N", "2i", 0.3334, 0.8517, 0.8274], ["F", "2i", 0.1879, 0.3336, 0.141]], "relaxed_in": "r²SCAN+rVV10", "starting_structure": "a measured one from the Crystallography Open Database"}, "values": {"refractive_index_at_long_wavelengths": 1.79, "electronic_permittivity": 3.19, "refractive_index_at_589_nm": 1.84, "refractive_index_at_589_nm_by_polarisation": {"at 25° from b": 1.51, "at 22° from a": 1.94, "at 8° from c": 2.02}, "birefringence_at_long_wavelengths": 0.453, "birefringence_at_589_nm": 0.512, "abbe_number": 21, "onset_of_direct_absorption_at_1_per_μm_eV": 4.17, "onset_above_band_gap_eV": 0.15, "onset_of_direct_absorption_at_10_per_μm_eV": 4.3, "direct_absorption_at_589_nm_per_μm": 0, "efficiency_of_an_ideal_solar_cell_0.5_μm_thick_by_direct_absorption_percent": 0.0}, "ground_state": {"method": "r²SCAN+rVV10", "program": "dft", "energy_above_hull_meV_per_atom": 184, "magnetic_order": "none"}, "notes_on_the_results": {"notes": ["Every transition is moved up by 0.86 eV, which makes the least direct gap 4.16 eV, as in HSE06. The band gap in HSE06 is 4.01 eV, and without phonons nothing is absorbed between the two.", "The transition across r²SCAN+rVV10's least direct gap, at a point near k = (0, 0.15, 0.08), is weak: its Kane energy 2|p|²/m is 0.17 eV, as a mean over polarisations. The first transition at that point whose mean Kane energy is 1 eV or more lies 1.39 eV higher.", "Some polarisation reaches 1 per μm at 4.16 eV, and at 4.30 eV all of them do, a spread of 0.15 eV. The first polarisation lies at 6° from c and the last at 36° from a, 85° apart.", "Up to 11 eV, the mean ε₂, smoothed by 0.1 eV, has peaks of 3.2 at 4.8 eV, 4.3 at 5.7 eV, 3.4 at 6.9 eV and 1.8 at 8.0 eV.", "The remaining notes are on the crystal's structure and ground state.", "The crystal's relaxation moved far from the starting structure.", "Its volume ends 9% smaller than in the measured structure from which it began. The calculation leaves out thermal and zero-point expansion."]}, "run_times": {"this_property": ["HSE06 single point with band energies (50 atoms, 12 k-points, bands at 5 k-points): 17 s on 16 vCPUs (AMD EPYC).", "r²SCAN+rVV10 single point with independent-particle optics (50 atoms, 48 k-points, 198 bands, k·p interpolation between the k-points): 29 s on 16 vCPUs (AMD EPYC).", "r²SCAN+rVV10 single point with independent-particle optics (50 atoms, 48 k-points, 1 k-point for the optics, 69 empty bands): 15 s on 16 vCPUs (AMD EPYC).", "Together these used 16 vCPU-minutes."]}}